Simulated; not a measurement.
{"material": "amorphous Ga₀.₉B₀.₁O₁.₅ on GaN", "family": "amorphous insulators on GaN and silicon carbide", "design": {"channel": "GaN", "host": "Ga", "guest": "B", "share": 0.1, "nitrogen": 0}, "what": "one periodic stack of amorphous Ga₀.₉B₀.₁O₁.₅ and GaN(0001), with two interfaces", "formula": "Ga167B5H18N120O87", "method": "Quenched from the melt with the learned potential PET-MAD, and partly relaxed in r²SCAN with the channel's inner planes held. The barriers use this stack's line-up, HSE06 edges for the channel, and dielectric-dependent PBE0 edges for the vibrating glass. The channel is two mirrored halves, whose backs are capped with hydrogen and face each other across a gap.", "check_against_measurements": {"summary": "Barriers for holes were compared with 18 photoemission values from three groups, mostly of simple oxides on GaN. A change of insulator within one group's values was 0.63 eV off, against 1.03 eV for predicting no change, but among the metal oxides alone it was hardly better than predicting no change. Barriers for electrons failed the same check (1.6 eV off, no better than no change), and oxynitrides, the interface's own dipole and the other properties are unchecked.", "properties": {"barrier for holes": {"bar": "missed, with an error in a change of 0.63 eV, where 0.5 was allowed and predicting no change gives 1.03", "least_change_taken_as_resolved": "0.65 eV"}}, "failed": {"barrier for electrons": "an error in a change of 1.63 eV, against a bar of 0.50 and 1.60 for predicting no change"}}, "known_limit": "Against 12 measured cases on GaN and SiC, ten of this method's conduction edges were within about 0.8 eV, as often high as low. MgO's was about 3 eV too low, and that of an oxide of Al and Ti 1.5 eV too high. So a change in the barrier for electrons between insulators was no better than predicting none.", "caveats": ["By our own rule, a cell is partly crystallised if its cations' strongest Bragg peak is over half a perfect crystal's. Glassy ones have 0.15 to 0.4 of it, and some lie between.", "The hybrid's gaps of these glasses can miss those of real films by about 2 eV either way. Silica's is 9.9 eV against a measured 8.9 (Afanas'ev and Stesmans, 2000), and MgO's barriers on GaN are 2.3 eV for holes and 0.1 for electrons, against a measured 1.2 and 2.8 (Supardan and colleagues, 2019)."], "against_photoemission": "This very pair wasn't compared. In the check's Ga₂O₃ on GaN, the insulator's conduction edge over the channel's valence edge is 0.38 eV below one group's measured value, and the barrier for holes is within 0.1 eV of one group's measured value. This design may miss by another amount.", "quench_ps": 14.4, "partly_crystallised": false, "strongest_bragg_peak_of_the_cations": 0.254, "barriers_ev": {"electrons": 0.892, "holes": 1.082}, "r2scan_gap_at_one_k_point_ev": 2.173, "largest_force_left_ev_angstrom": 0.065, "structure_from_learned_potential": {"lattice_angstrom": [[9.567, 5.524, 0.0], [-9.567, 5.524, 0.0], [0.0, 0.0, 47.812]], "sites_fractional": [["Ga", 0.9978, 0.4931, 0.583], ["Ga", 0.1644, 0.8245, 0.5858], ["Ga", 0.9952, 0.999, 0.5868], ["Ga", 0.1695, 0.3308, 0.5871], ["Ga", 0.3308, 0.6631, 0.5862], ["Ga", 0.3259, 0.1573, 0.5885], ["Ga", 0.4985, 0.5009, 0.5878], ["Ga", 0.671, 0.8334, 0.5857], ["Ga", 0.499, 0.9994, 0.5875], ["Ga", 0.6659, 0.3299, 0.5869], ["Ga", 0.8303, 0.6571, 0.587], ["Ga", 0.8293, 0.1586, 0.586], ["N", 0.1654, 0.6614, 0.5715], ["N", 0.3311, 0.9958, 0.5736], ["N", 0.1651, 0.162, 0.5736], ["N", 0.3329, 0.4977, 0.573], ["N", 0.5007, 0.8324, 0.5749], ["N", 0.4948, 0.3288, 0.576], ["N", 0.6663, 0.6634, 0.5733], ["N", 0.8327, 0.9973, 0.5715], ["N", 0.6646, 0.1633, 0.5731], ["N", 0.8301, 0.4944, 0.572], ["N", 0.997, 0.8299, 0.5752], ["N", 0.9993, 0.3238, 0.5735], ["Ga", 0.1671, 0.6665, 0.5316], ["Ga", 0.3335, 0.0001, 0.5328], ["Ga", 0.1667, 0.1661, 0.5328], ["Ga", 0.3334, 0.4997, 0.5325], ["Ga", 0.5003, 0.8336, 0.533], ["Ga", 0.499, 0.3327, 0.5336], ["Ga", 0.6665, 0.666, 0.5327], ["Ga", 0.8335, 0.9998, 0.5317], ["Ga", 0.6664, 0.1662, 0.5325], ["Ga", 0.8324, 0.4994, 0.5318], ["Ga", 0.9993, 0.833, 0.5332], ["Ga", 0.0002, 0.3311, 0.5324], ["N", 0.0, 0.5, 0.5191], ["N", 0.1667, 0.8333, 0.5191], ["N", 0.0, 0.0, 0.5191], ["N", 0.1667, 0.3333, 0.5191], ["N", 0.3333, 0.6667, 0.5191], ["N", 0.3333, 0.1667, 0.5191], ["N", 0.5, 0.5, 0.5191], ["N", 0.6667, 0.8333, 0.5191], ["N", 0.5, 0.0, 0.5191], ["N", 0.6667, 0.3333, 0.5191], ["N", 0.8333, 0.6667, 0.5191], ["N", 0.8333, 0.1667, 0.5191], ["Ga", 0.0, 0.5, 0.4782], ["Ga", 0.1667, 0.8333, 0.4782], ["Ga", 0.0, 0.0, 0.4782], ["Ga", 0.1667, 0.3333, 0.4782], ["Ga", 0.3333, 0.6667, 0.4782], ["Ga", 0.3333, 0.1667, 0.4782], ["Ga", 0.5, 0.5, 0.4782], ["Ga", 0.6667, 0.8333, 0.4782], ["Ga", 0.5, 0.0, 0.4782], ["Ga", 0.6667, 0.3333, 0.4782], ["Ga", 0.8333, 0.6667, 0.4782], ["Ga", 0.8333, 0.1667, 0.4782], ["N", 0.1667, 0.6667, 0.4648], ["N", 0.3333, 1.0, 0.4648], ["N", 0.1667, 0.1667, 0.4648], ["N", 0.3333, 0.5, 0.4648], ["N", 0.5, 0.8333, 0.4648], ["N", 0.5, 0.3333, 0.4648], ["N", 0.6667, 0.6667, 0.4648], ["N", 0.8333, 1.0, 0.4648], ["N", 0.6667, 0.1667, 0.4648], ["N", 0.8333, 0.5, 0.4648], ["N", 0.0, 0.8333, 0.4648], ["N", 1.0, 0.3333, 0.4648], ["Ga", 0.1667, 0.6667, 0.4239], ["Ga", 0.3333, 1.0, 0.4239], ["Ga", 0.1667, 0.1667, 0.4239], ["Ga", 0.3333, 0.5, 0.4239], ["Ga", 0.5, 0.8333, 0.4239], ["Ga", 0.5, 0.3333, 0.4239], ["Ga", 0.6667, 0.6667, 0.4239], ["Ga", 0.8333, 1.0, 0.4239], ["Ga", 0.6667, 0.1667, 0.4239], ["Ga", 0.8333, 0.5, 0.4239], ["Ga", 0.0, 0.8333, 0.4239], ["Ga", 1.0, 0.3333, 0.4239], ["N", 0.0, 0.5, 0.4105], ["N", 0.1667, 0.8333, 0.4105], ["N", 0.0, 0.0, 0.4105], ["N", 0.1667, 0.3333, 0.4105], ["N", 0.3333, 0.6667, 0.4105], ["N", 0.3333, 0.1667, 0.4105], ["N", 0.5, 0.5, 0.4105], ["N", 0.6667, 0.8333, 0.4105], ["N", 0.5, 0.0, 0.4105], ["N", 0.6667, 0.3333, 0.4105], ["N", 0.8333, 0.6667, 0.4105], ["N", 0.8333, 0.1667, 0.4105], ["Ga", 0.0, 0.5, 0.3695], ["Ga", 0.1667, 0.8333, 0.3695], ["Ga", 0.0, 0.0, 0.3695], ["Ga", 0.1667, 0.3333, 0.3695], ["Ga", 0.3333, 0.6667, 0.3695], ["Ga", 0.3333, 0.1667, 0.3695], ["Ga", 0.5, 0.5, 0.3695], ["Ga", 0.6667, 0.8333, 0.3695], ["Ga", 0.5, 0.0, 0.3695], ["Ga", 0.6667, 0.3333, 0.3695], ["Ga", 0.8333, 0.6667, 0.3695], ["Ga", 0.8333, 0.1667, 0.3695], ["N", 0.1667, 0.6667, 0.3562], ["N", 0.3333, 1.0, 0.3562], ["N", 0.1667, 0.1667, 0.3562], ["N", 0.3333, 0.5, 0.3562], ["N", 0.5, 0.8333, 0.3562], ["N", 0.5, 0.3333, 0.3562], ["N", 0.6667, 0.6667, 0.3562], ["N", 0.8333, 1.0, 0.3562], ["N", 0.6667, 0.1667, 0.3562], ["N", 0.8333, 0.5, 0.3562], ["N", 0.0, 0.8333, 0.3562], ["N", 1.0, 0.3333, 0.3562], ["H", 0.3333, 1.0, 0.3348], ["H", 0.1667, 0.1667, 0.3348], ["H", 0.3333, 0.5, 0.3348], ["H", 0.5, 0.8333, 0.3348], ["H", 0.6667, 0.6667, 0.3348], ["H", 0.6667, 0.1667, 0.3348], ["H", 0.8333, 0.5, 0.3348], ["H", 0.0, 0.8333, 0.3348], ["H", 1.0, 0.3333, 0.3348], ["Ga", 0.0057, 0.4998, 0.9961], ["Ga", 0.1659, 0.8323, 0.0018], ["Ga", 0.006, 0.0037, 0.0005], ["Ga", 0.1693, 0.3357, 0.9986], ["Ga", 0.3357, 0.669, 0.9998], ["Ga", 0.3362, 0.1682, 0.9992], ["Ga", 0.5075, 0.4971, 0.0011], ["Ga", 0.6691, 0.8327, 0.0009], ["Ga", 0.4986, 0.9996, 0.0018], ["Ga", 0.6668, 0.3327, 0.0033], ["Ga", 0.8345, 0.6681, 0.0001], ["Ga", 0.8316, 0.1623, 0.9992], ["N", 0.1671, 0.6649, 0.0136], ["N", 0.3328, 0.0007, 0.014], ["N", 0.1702, 0.1714, 0.0134], ["N", 0.3388, 0.5017, 0.0118], ["N", 0.5017, 0.8341, 0.0135], ["N", 0.5004, 0.3307, 0.0151], ["N", 0.6686, 0.6667, 0.0144], ["N", 0.8371, 0.0005, 0.0133], ["N", 0.6675, 0.1655, 0.0138], ["N", 0.8385, 0.5008, 0.012], ["N", 0.0005, 0.8346, 0.0139], ["N", 0.9994, 0.3305, 0.0119], ["Ga", 0.1662, 0.6657, 0.054], ["Ga", 0.3331, 0.0006, 0.0545], ["Ga", 0.1674, 0.1678, 0.054], ["Ga", 0.3339, 0.5, 0.0536], ["Ga", 0.5, 0.833, 0.0544], ["Ga", 0.4993, 0.3326, 0.0551], ["Ga", 0.6672, 0.6668, 0.0546], ["Ga", 0.8342, 0.0004, 0.0541], ["Ga", 0.6672, 0.1662, 0.0547], ["Ga", 0.8357, 0.5011, 0.0536], ["Ga", 0.9999, 0.8337, 0.0545], ["Ga", 0.0, 0.3333, 0.0532], ["N", 0.0, 0.5, 0.0677], ["N", 0.1667, 0.8333, 0.0677], ["N", 0.0, 0.0, 0.0677], ["N", 0.1667, 0.3333, 0.0677], ["N", 0.3333, 0.6667, 0.0677], ["N", 0.3333, 0.1667, 0.0677], ["N", 0.5, 0.5, 0.0677], ["N", 0.6667, 0.8333, 0.0677], ["N", 0.5, 0.0, 0.0677], ["N", 0.6667, 0.3333, 0.0677], ["N", 0.8333, 0.6667, 0.0677], ["N", 0.8333, 0.1667, 0.0677], ["Ga", 0.0, 0.5, 0.1086], ["Ga", 0.1667, 0.8333, 0.1086], ["Ga", 0.0, 0.0, 0.1086], ["Ga", 0.1667, 0.3333, 0.1086], ["Ga", 0.3333, 0.6667, 0.1086], ["Ga", 0.3333, 0.1667, 0.1086], ["Ga", 0.5, 0.5, 0.1086], ["Ga", 0.6667, 0.8333, 0.1086], ["Ga", 0.5, 0.0, 0.1086], ["Ga", 0.6667, 0.3333, 0.1086], ["Ga", 0.8333, 0.6667, 0.1086], ["Ga", 0.8333, 0.1667, 0.1086], ["N", 0.1667, 0.6667, 0.122], ["N", 0.3333, 1.0, 0.122], ["N", 0.1667, 0.1667, 0.122], ["N", 0.3333, 0.5, 0.122], ["N", 0.5, 0.8333, 0.122], ["N", 0.5, 0.3333, 0.122], ["N", 0.6667, 0.6667, 0.122], ["N", 0.8333, 1.0, 0.122], ["N", 0.6667, 0.1667, 0.122], ["N", 0.8333, 0.5, 0.122], ["N", 0.0, 0.8333, 0.122], ["N", 1.0, 0.3333, 0.122], ["Ga", 0.1667, 0.6667, 0.163], ["Ga", 0.3333, 1.0, 0.163], ["Ga", 0.1667, 0.1667, 0.163], ["Ga", 0.3333, 0.5, 0.163], ["Ga", 0.5, 0.8333, 0.163], ["Ga", 0.5, 0.3333, 0.163], ["Ga", 0.6667, 0.6667, 0.163], ["Ga", 0.8333, 1.0, 0.163], ["Ga", 0.6667, 0.1667, 0.163], ["Ga", 0.8333, 0.5, 0.163], ["Ga", 0.0, 0.8333, 0.163], ["Ga", 1.0, 0.3333, 0.163], ["N", 0.0, 0.5, 0.1763], ["N", 0.1667, 0.8333, 0.1763], ["N", 0.0, 0.0, 0.1763], ["N", 0.1667, 0.3333, 0.1763], ["N", 0.3333, 0.6667, 0.1763], ["N", 0.3333, 0.1667, 0.1763], ["N", 0.5, 0.5, 0.1763], ["N", 0.6667, 0.8333, 0.1763], ["N", 0.5, 0.0, 0.1763], ["N", 0.6667, 0.3333, 0.1763], ["N", 0.8333, 0.6667, 0.1763], ["N", 0.8333, 0.1667, 0.1763], ["Ga", 0.0, 0.5, 0.2173], ["Ga", 0.1667, 0.8333, 0.2173], ["Ga", 0.0, 0.0, 0.2173], ["Ga", 0.1667, 0.3333, 0.2173], ["Ga", 0.3333, 0.6667, 0.2173], ["Ga", 0.3333, 0.1667, 0.2173], ["Ga", 0.5, 0.5, 0.2173], ["Ga", 0.6667, 0.8333, 0.2173], ["Ga", 0.5, 0.0, 0.2173], ["Ga", 0.6667, 0.3333, 0.2173], ["Ga", 0.8333, 0.6667, 0.2173], ["Ga", 0.8333, 0.1667, 0.2173], ["N", 0.1667, 0.6667, 0.2307], ["N", 0.3333, 1.0, 0.2307], ["N", 0.1667, 0.1667, 0.2307], ["N", 0.3333, 0.5, 0.2307], ["N", 0.5, 0.8333, 0.2307], ["N", 0.5, 0.3333, 0.2307], ["N", 0.6667, 0.6667, 0.2307], ["N", 0.8333, 1.0, 0.2307], ["N", 0.6667, 0.1667, 0.2307], ["N", 0.8333, 0.5, 0.2307], ["N", 0.0, 0.8333, 0.2307], ["N", 1.0, 0.3333, 0.2307], ["H", 0.3333, 1.0, 0.252], ["H", 0.1667, 0.1667, 0.252], ["H", 0.3333, 0.5, 0.252], ["H", 0.5, 0.8333, 0.252], ["H", 0.6667, 0.6667, 0.252], ["H", 0.6667, 0.1667, 0.252], ["H", 0.8333, 0.5, 0.252], ["H", 0.0, 0.8333, 0.252], ["H", 1.0, 0.3333, 0.252], ["Ga", 0.4464, 0.7659, 0.8265], ["Ga", 0.8552, 0.5452, 0.7305], ["O", 0.895, 0.6962, 0.8324], ["O", 0.4927, 0.0267, 0.6264], ["O", 0.2539, 0.6533, 0.8244], ["O", 0.1416, 0.3961, 0.8522], ["Ga", 0.6892, 0.8007, 0.7879], ["Ga", 0.7425, 0.0036, 0.7353], ["O", 0.7894, 0.1915, 0.7335], ["Ga", 0.2828, 0.2861, 0.7086], ["O", 0.8455, 0.8529, 0.9237], ["O", 0.5499, 0.2079, 0.7658], ["O", 0.5478, 0.9145, 0.7227], ["O", 0.1761, 0.2073, 0.6794], ["O", 0.7941, 0.8952, 0.8181], ["O", 0.5815, 0.5004, 0.9652], ["O", 0.9943, 0.4869, 0.6207], ["O", 0.0403, 0.6947, 0.7878], ["O", 0.3373, 0.8347, 0.9103], ["O", 0.1954, 0.9386, 0.7459], ["O", 0.4404, 0.4417, 0.8379], ["O", 0.9021, 0.1044, 0.9113], ["O", 0.5397, 0.6445, 0.9171], ["B", 0.8285, 0.0001, 0.6359], ["O", 0.2153, 0.3311, 0.625], ["O", 0.7085, 0.7008, 0.6773], ["Ga", 0.6833, 0.6814, 0.94], ["O", 0.4759, 0.1859, 0.8275], ["Ga", 0.4682, 0.7467, 0.9028], ["Ga", 0.3256, 0.5031, 0.6444], ["O", 0.6745, 0.4672, 0.9252], ["Ga", 0.9215, 0.5735, 0.8541], ["O", 0.1707, 0.5074, 0.6672], ["O", 0.1048, 0.965, 0.8091], ["O", 0.2522, 0.558, 0.9062], ["O", 0.7973, 0.1774, 0.8558], ["O", 0.9699, 0.1967, 0.8109], ["Ga", 0.515, 0.3004, 0.7377], ["O", 0.1645, 0.8371, 0.9628], ["O", 0.3454, 0.1956, 0.9618], ["Ga", 0.2801, 0.0499, 0.8288], ["B", 0.4736, 0.7678, 0.723], ["O", 0.592, 0.0974, 0.6803], ["Ga", 0.0043, 0.8401, 0.9454], ["O", 0.4818, 0.0012, 0.9623], ["O", 0.7758, 0.1179, 0.9616], ["O", 0.1739, 0.1438, 0.9086], ["Ga", 0.1428, 0.6246, 0.6419], ["O", 0.8482, 0.9399, 0.7224], ["Ga", 0.6736, 0.1614, 0.6439], ["O", 0.9983, 0.6253, 0.663], ["O", 0.0237, 0.8995, 0.6776], ["Ga", 0.105, 0.5788, 0.8006], ["O", 0.6546, 0.4739, 0.8118], ["Ga", 0.7593, 0.1029, 0.89], ["O", 0.2314, 0.1765, 0.8465], ["Ga", 0.779, 0.0599, 0.8097], ["O", 0.3076, 0.6406, 0.6243], ["Ga", 0.9554, 0.3052, 0.8373], ["O", 0.795, 0.6104, 0.6249], ["Ga", 0.5676, 0.5824, 0.7021], ["O", 0.8277, 0.4734, 0.7672], ["Ga", 0.4972, 0.4942, 0.8005], ["O", 0.964, 0.9743, 0.8633], ["Ga", 0.8369, 0.5907, 0.7977], ["O", 0.978, 0.0447, 0.6244], ["O", 0.5353, 0.6921, 0.7285], ["O", 0.0384, 0.0173, 0.9617], ["O", 0.4073, 0.5413, 0.6801], ["O", 0.7317, 0.8507, 0.6231], ["B", 0.6706, 0.5919, 0.7546], ["O", 0.9549, 0.4713, 0.8265], ["Ga", 0.2227, 0.579, 0.8673], ["Ga", 0.74, 0.245, 0.7], ["O", 0.324, 0.6813, 0.9611], ["O", 0.1867, 0.8041, 0.6234], ["O", 0.2801, 0.8838, 0.6768], ["Ga", 0.4352, 0.9662, 0.7005], ["Ga", 0.9836, 0.9896, 0.8993], ["O", 0.7582, 0.6879, 0.7749], ["Ga", 0.6546, 0.3474, 0.8973], ["O", 0.6422, 0.3137, 0.9635], ["O", 0.2724, 0.1019, 0.6272], ["Ga", 0.1932, 0.1869, 0.9462], ["O", 0.6856, 0.2087, 0.9105], ["Ga", 0.322, 0.8416, 0.9478], ["O", 0.4159, 0.7168, 0.8649], ["Ga", 0.7427, 0.2786, 0.764], ["Ga", 0.1595, 0.8806, 0.7817], ["Ga", 0.1918, 0.8289, 0.8894], ["O", 0.3366, 0.718, 0.7158], ["O", 0.8191, 0.319, 0.6666], ["O", 0.1838, 0.3448, 0.9588], ["Ga", 0.2951, 0.1564, 0.8811], ["O", 0.0943, 0.4727, 0.7713], ["Ga", 0.2007, 0.4008, 0.765], ["Ga", 0.5274, 0.0909, 0.802], ["O", 0.0695, 0.8603, 0.9095], ["B", 0.2865, 0.0648, 0.736], ["O", 0.0923, 0.6494, 0.8731], ["O", 0.5138, 0.6748, 0.801], ["O", 0.8231, 0.0011, 0.6644], ["B", 0.6271, 0.4215, 0.9512], ["O", 0.5674, 0.9508, 0.819], ["O", 0.8472, 0.6928, 0.9617], ["O", 0.5049, 0.5472, 0.6259], ["Ga", 0.8631, 0.8938, 0.6874], ["O", 0.4822, 0.2851, 0.8811], ["O", 0.2929, 0.3739, 0.7932], ["Ga", 0.1482, 0.1556, 0.644], ["O", 0.673, 0.8225, 0.963], ["O", 0.7823, 0.0977, 0.6234], ["O", 0.4775, 0.3854, 0.7079], ["Ga", 0.3131, 0.9656, 0.6413], ["Ga", 0.1841, 0.5079, 0.9416], ["O", 0.226, 0.4027, 0.7269], ["O", 0.7431, 0.4422, 0.8657], ["O", 0.7066, 0.3663, 0.7203], ["Ga", 0.7709, 0.9688, 0.9371], ["Ga", 0.5613, 0.3647, 0.8436], ["O", 0.6289, 0.9381, 0.9094], ["O", 0.0291, 0.4915, 0.9588], ["Ga", 0.6822, 0.6756, 0.6398], ["O", 0.0246, 0.668, 0.7199], ["O", 0.2711, 0.9845, 0.8666], ["O", 0.7253, 0.1923, 0.7978], ["Ga", 0.246, 0.3348, 0.8321], ["O", 0.7231, 0.6094, 0.7283], ["O", 0.5454, 0.4791, 0.7619], ["O", 0.331, 0.9579, 0.8006], ["Ga", 0.2595, 0.5438, 0.7003], ["Ga", 0.0672, 0.7714, 0.6882], ["O", 0.399, 0.0907, 0.719], ["O", 0.2876, 0.1901, 0.7412], ["Ga", 0.9464, 0.8883, 0.8317], ["Ga", 0.6409, 0.1523, 0.9468], ["O", 0.6884, 0.3215, 0.6249], ["Ga", 0.8494, 0.476, 0.6432], ["O", 0.7169, 0.9617, 0.7725]]}, "structure_after_r2scan": {"lattice_angstrom": [[9.567, 5.524, 0.0], [-9.567, 5.524, 0.0], [0.0, 0.0, 47.812]], "sites_fractional": [["Ga", 0.9975, 0.4954, 0.5832], ["Ga", 0.1645, 0.8268, 0.5858], ["Ga", 0.995, 0.0014, 0.5869], ["Ga", 0.1695, 0.3328, 0.5874], ["Ga", 0.3304, 0.6647, 0.5862], ["Ga", 0.3255, 0.1596, 0.5886], ["Ga", 0.498, 0.5028, 0.5881], ["Ga", 0.6706, 0.8354, 0.5857], ["Ga", 0.4988, 0.0016, 0.5876], ["Ga", 0.6656, 0.3316, 0.5867], ["Ga", 0.8296, 0.6589, 0.5871], ["Ga", 0.8288, 0.161, 0.5858], ["N", 0.1652, 0.6634, 0.5715], ["N", 0.331, 0.9981, 0.5736], ["N", 0.1648, 0.1641, 0.5736], ["N", 0.3327, 0.4993, 0.573], ["N", 0.5004, 0.8342, 0.5748], ["N", 0.4945, 0.3308, 0.576], ["N", 0.666, 0.6653, 0.5733], ["N", 0.8326, 0.9994, 0.5714], ["N", 0.6642, 0.1649, 0.5729], ["N", 0.8299, 0.4965, 0.5719], ["N", 0.9967, 0.8319, 0.5753], ["N", 0.9994, 0.3263, 0.5737], ["Ga", 0.1671, 0.6667, 0.5317], ["Ga", 0.3335, 0.0004, 0.5328], ["Ga", 0.1667, 0.1665, 0.5329], ["Ga", 0.3334, 0.4998, 0.5326], ["Ga", 0.5002, 0.8339, 0.5331], ["Ga", 0.4988, 0.333, 0.5337], ["Ga", 0.6665, 0.6662, 0.5327], ["Ga", 0.8335, 0.0001, 0.5317], ["Ga", 0.6663, 0.1664, 0.5325], ["Ga", 0.8324, 0.4997, 0.5319], ["Ga", 0.9992, 0.8332, 0.5333], ["Ga", 0.0003, 0.3316, 0.5326], ["N", 0.0, 0.5, 0.5191], ["N", 0.1667, 0.8333, 0.5191], ["N", 0.0, 0.0, 0.5191], ["N", 0.1667, 0.3333, 0.5191], ["N", 0.3333, 0.6667, 0.5191], ["N", 0.3333, 0.1667, 0.5191], ["N", 0.5, 0.5, 0.5191], ["N", 0.6667, 0.8333, 0.5191], ["N", 0.5, 0.0, 0.5191], ["N", 0.6667, 0.3333, 0.5191], ["N", 0.8333, 0.6667, 0.5191], ["N", 0.8333, 0.1667, 0.5191], ["Ga", 0.0, 0.5, 0.4782], ["Ga", 0.1667, 0.8333, 0.4782], ["Ga", 0.0, 0.0, 0.4782], ["Ga", 0.1667, 0.3333, 0.4782], ["Ga", 0.3333, 0.6667, 0.4782], ["Ga", 0.3333, 0.1667, 0.4782], ["Ga", 0.5, 0.5, 0.4782], ["Ga", 0.6667, 0.8333, 0.4782], ["Ga", 0.5, 0.0, 0.4782], ["Ga", 0.6667, 0.3333, 0.4782], ["Ga", 0.8333, 0.6667, 0.4782], ["Ga", 0.8333, 0.1667, 0.4782], ["N", 0.1667, 0.6667, 0.4648], ["N", 0.3333, 1.0, 0.4648], ["N", 0.1667, 0.1667, 0.4648], ["N", 0.3333, 0.5, 0.4648], ["N", 0.5, 0.8333, 0.4648], ["N", 0.5, 0.3333, 0.4648], ["N", 0.6667, 0.6667, 0.4648], ["N", 0.8333, 1.0, 0.4648], ["N", 0.6667, 0.1667, 0.4648], ["N", 0.8333, 0.5, 0.4648], ["N", 0.0, 0.8333, 0.4648], ["N", 1.0, 0.3333, 0.4648], ["Ga", 0.1667, 0.6667, 0.4239], ["Ga", 0.3333, 1.0, 0.4239], ["Ga", 0.1667, 0.1667, 0.4239], ["Ga", 0.3333, 0.5, 0.4239], ["Ga", 0.5, 0.8333, 0.4239], ["Ga", 0.5, 0.3333, 0.4239], ["Ga", 0.6667, 0.6667, 0.4239], ["Ga", 0.8333, 1.0, 0.4239], ["Ga", 0.6667, 0.1667, 0.4239], ["Ga", 0.8333, 0.5, 0.4239], ["Ga", 0.0, 0.8333, 0.4239], ["Ga", 1.0, 0.3333, 0.4239], ["N", 0.0, 0.5, 0.4105], ["N", 0.1667, 0.8333, 0.4105], ["N", 0.0, 0.0, 0.4105], ["N", 0.1667, 0.3333, 0.4105], ["N", 0.3333, 0.6667, 0.4105], ["N", 0.3333, 0.1667, 0.4105], ["N", 0.5, 0.5, 0.4105], ["N", 0.6667, 0.8333, 0.4105], ["N", 0.5, 0.0, 0.4105], ["N", 0.6667, 0.3333, 0.4105], ["N", 0.8333, 0.6667, 0.4105], ["N", 0.8333, 0.1667, 0.4105], ["Ga", 0.0, 0.5, 0.3695], ["Ga", 0.1667, 0.8333, 0.3695], ["Ga", 0.0, 0.0, 0.3695], ["Ga", 0.1667, 0.3333, 0.3695], ["Ga", 0.3333, 0.6667, 0.3695], ["Ga", 0.3333, 0.1667, 0.3695], ["Ga", 0.5, 0.5, 0.3695], ["Ga", 0.6667, 0.8333, 0.3695], ["Ga", 0.5, 0.0, 0.3695], ["Ga", 0.6667, 0.3333, 0.3695], ["Ga", 0.8333, 0.6667, 0.3695], ["Ga", 0.8333, 0.1667, 0.3695], ["N", 0.1667, 0.6667, 0.3562], ["N", 0.3333, 1.0, 0.3562], ["N", 0.1667, 0.1667, 0.3562], ["N", 0.3333, 0.5, 0.3562], ["N", 0.5, 0.8333, 0.3562], ["N", 0.5, 0.3333, 0.3562], ["N", 0.6667, 0.6667, 0.3562], ["N", 0.8333, 1.0, 0.3562], ["N", 0.6667, 0.1667, 0.3562], ["N", 0.8333, 0.5, 0.3562], ["N", 0.0, 0.8333, 0.3562], ["N", 1.0, 0.3333, 0.3562], ["H", 0.3333, 1.0, 0.3348], ["H", 0.1667, 0.1667, 0.3348], ["H", 0.3333, 0.5, 0.3348], ["H", 0.5, 0.8333, 0.3348], ["H", 0.6667, 0.6667, 0.3348], ["H", 0.6667, 0.1667, 0.3348], ["H", 0.8333, 0.5, 0.3348], ["H", 0.0, 0.8333, 0.3348], ["H", 1.0, 0.3333, 0.3348], ["Ga", 0.0046, 0.5015, 0.9967], ["Ga", 0.1664, 0.8339, 0.0015], ["Ga", 0.0066, 0.0057, 0.0006], ["Ga", 0.1688, 0.3374, 0.999], ["Ga", 0.335, 0.6699, 0.9997], ["Ga", 0.3365, 0.1705, 0.9994], ["Ga", 0.5074, 0.4998, 0.0012], ["Ga", 0.6695, 0.8351, 0.0007], ["Ga", 0.4991, 0.0016, 0.0014], ["Ga", 0.6668, 0.3356, 0.0031], ["Ga", 0.8352, 0.671, 1.0], ["Ga", 0.8322, 0.1651, 0.9996], ["N", 0.1673, 0.6668, 0.0136], ["N", 0.3334, 0.0025, 0.0138], ["N", 0.1705, 0.1731, 0.0136], ["N", 0.3388, 0.5036, 0.012], ["N", 0.5018, 0.8358, 0.0133], ["N", 0.5008, 0.3334, 0.0152], ["N", 0.6693, 0.6694, 0.0144], ["N", 0.8375, 0.0026, 0.0133], ["N", 0.6674, 0.1679, 0.0137], ["N", 0.838, 0.5033, 0.0122], ["N", 0.0017, 0.8368, 0.0139], ["N", 0.9996, 0.3325, 0.0124], ["Ga", 0.1662, 0.6661, 0.0541], ["Ga", 0.3331, 0.0007, 0.0544], ["Ga", 0.1674, 0.168, 0.0541], ["Ga", 0.3339, 0.5004, 0.0537], ["Ga", 0.4999, 0.8332, 0.0542], ["Ga", 0.4993, 0.3329, 0.0551], ["Ga", 0.6673, 0.6671, 0.0546], ["Ga", 0.8343, 0.0006, 0.0541], ["Ga", 0.667, 0.1665, 0.0546], ["Ga", 0.8355, 0.5015, 0.0537], ["Ga", 0.0001, 0.8339, 0.0544], ["Ga", 0.0, 0.3335, 0.0534], ["N", 0.0, 0.5, 0.0677], ["N", 0.1667, 0.8333, 0.0677], ["N", 0.0, 0.0, 0.0677], ["N", 0.1667, 0.3333, 0.0677], ["N", 0.3333, 0.6667, 0.0677], ["N", 0.3333, 0.1667, 0.0677], ["N", 0.5, 0.5, 0.0677], ["N", 0.6667, 0.8333, 0.0677], ["N", 0.5, 0.0, 0.0677], ["N", 0.6667, 0.3333, 0.0677], ["N", 0.8333, 0.6667, 0.0677], ["N", 0.8333, 0.1667, 0.0677], ["Ga", 0.0, 0.5, 0.1086], ["Ga", 0.1667, 0.8333, 0.1086], ["Ga", 0.0, 0.0, 0.1086], ["Ga", 0.1667, 0.3333, 0.1086], ["Ga", 0.3333, 0.6667, 0.1086], ["Ga", 0.3333, 0.1667, 0.1086], ["Ga", 0.5, 0.5, 0.1086], ["Ga", 0.6667, 0.8333, 0.1086], ["Ga", 0.5, 0.0, 0.1086], ["Ga", 0.6667, 0.3333, 0.1086], ["Ga", 0.8333, 0.6667, 0.1086], ["Ga", 0.8333, 0.1667, 0.1086], ["N", 0.1667, 0.6667, 0.122], ["N", 0.3333, 1.0, 0.122], ["N", 0.1667, 0.1667, 0.122], ["N", 0.3333, 0.5, 0.122], ["N", 0.5, 0.8333, 0.122], ["N", 0.5, 0.3333, 0.122], ["N", 0.6667, 0.6667, 0.122], ["N", 0.8333, 1.0, 0.122], ["N", 0.6667, 0.1667, 0.122], ["N", 0.8333, 0.5, 0.122], ["N", 0.0, 0.8333, 0.122], ["N", 1.0, 0.3333, 0.122], ["Ga", 0.1667, 0.6667, 0.163], ["Ga", 0.3333, 1.0, 0.163], ["Ga", 0.1667, 0.1667, 0.163], ["Ga", 0.3333, 0.5, 0.163], ["Ga", 0.5, 0.8333, 0.163], ["Ga", 0.5, 0.3333, 0.163], ["Ga", 0.6667, 0.6667, 0.163], ["Ga", 0.8333, 1.0, 0.163], ["Ga", 0.6667, 0.1667, 0.163], ["Ga", 0.8333, 0.5, 0.163], ["Ga", 0.0, 0.8333, 0.163], ["Ga", 1.0, 0.3333, 0.163], ["N", 0.0, 0.5, 0.1763], ["N", 0.1667, 0.8333, 0.1763], ["N", 0.0, 0.0, 0.1763], ["N", 0.1667, 0.3333, 0.1763], ["N", 0.3333, 0.6667, 0.1763], ["N", 0.3333, 0.1667, 0.1763], ["N", 0.5, 0.5, 0.1763], ["N", 0.6667, 0.8333, 0.1763], ["N", 0.5, 0.0, 0.1763], ["N", 0.6667, 0.3333, 0.1763], ["N", 0.8333, 0.6667, 0.1763], ["N", 0.8333, 0.1667, 0.1763], ["Ga", 0.0, 0.5, 0.2173], ["Ga", 0.1667, 0.8333, 0.2173], ["Ga", 0.0, 0.0, 0.2173], ["Ga", 0.1667, 0.3333, 0.2173], ["Ga", 0.3333, 0.6667, 0.2173], ["Ga", 0.3333, 0.1667, 0.2173], ["Ga", 0.5, 0.5, 0.2173], ["Ga", 0.6667, 0.8333, 0.2173], ["Ga", 0.5, 0.0, 0.2173], ["Ga", 0.6667, 0.3333, 0.2173], ["Ga", 0.8333, 0.6667, 0.2173], ["Ga", 0.8333, 0.1667, 0.2173], ["N", 0.1667, 0.6667, 0.2307], ["N", 0.3333, 1.0, 0.2307], ["N", 0.1667, 0.1667, 0.2307], ["N", 0.3333, 0.5, 0.2307], ["N", 0.5, 0.8333, 0.2307], ["N", 0.5, 0.3333, 0.2307], ["N", 0.6667, 0.6667, 0.2307], ["N", 0.8333, 1.0, 0.2307], ["N", 0.6667, 0.1667, 0.2307], ["N", 0.8333, 0.5, 0.2307], ["N", 0.0, 0.8333, 0.2307], ["N", 1.0, 0.3333, 0.2307], ["H", 0.3333, 1.0, 0.252], ["H", 0.1667, 0.1667, 0.252], ["H", 0.3333, 0.5, 0.252], ["H", 0.5, 0.8333, 0.252], ["H", 0.6667, 0.6667, 0.252], ["H", 0.6667, 0.1667, 0.252], ["H", 0.8333, 0.5, 0.252], ["H", 0.0, 0.8333, 0.252], ["H", 1.0, 0.3333, 0.252], ["Ga", 0.4524, 0.7821, 0.8267], ["Ga", 0.8582, 0.5591, 0.7303], ["O", 0.901, 0.713, 0.8326], ["O", 0.4931, 0.0321, 0.6262], ["O", 0.2624, 0.6782, 0.8241], ["O", 0.1501, 0.4165, 0.8499], ["Ga", 0.6941, 0.8137, 0.7879], ["Ga", 0.7427, 0.0158, 0.7351], ["O", 0.7868, 0.2024, 0.7334], ["Ga", 0.2867, 0.3009, 0.7086], ["O", 0.8496, 0.8596, 0.9233], ["O", 0.552, 0.2228, 0.7662], ["O", 0.5491, 0.9265, 0.7228], ["O", 0.1796, 0.2187, 0.6796], ["O", 0.8001, 0.9112, 0.8175], ["O", 0.5788, 0.5061, 0.965], ["O", 0.9938, 0.4947, 0.6208], ["O", 0.0456, 0.712, 0.7875], ["O", 0.3451, 0.8402, 0.9102], ["O", 0.1923, 0.9563, 0.7467], ["O", 0.4507, 0.4582, 0.8389], ["O", 0.9166, 0.1182, 0.9132], ["O", 0.5439, 0.6605, 0.916], ["B", 0.8279, 0.006, 0.6358], ["O", 0.2141, 0.3346, 0.6253], ["O", 0.7098, 0.7106, 0.6772], ["Ga", 0.6853, 0.6885, 0.9393], ["O", 0.4824, 0.2033, 0.8281], ["Ga", 0.4941, 0.7785, 0.9012], ["Ga", 0.3242, 0.5072, 0.6448], ["O", 0.6801, 0.4805, 0.9257], ["Ga", 0.9299, 0.5911, 0.854], ["O", 0.1705, 0.5153, 0.6674], ["O", 0.1099, 0.9813, 0.8105], ["O", 0.2252, 0.5388, 0.9059], ["O", 0.8138, 0.213, 0.8587], ["O", 0.9694, 0.2093, 0.8106], ["Ga", 0.516, 0.3172, 0.7388], ["O", 0.1656, 0.8387, 0.9625], ["O", 0.3453, 0.199, 0.9621], ["Ga", 0.2863, 0.0663, 0.8297], ["B", 0.4752, 0.7803, 0.7229], ["O", 0.5885, 0.1064, 0.6803], ["Ga", 0.0062, 0.8444, 0.9452], ["O", 0.4836, 0.0039, 0.9619], ["O", 0.7775, 0.1243, 0.962], ["O", 0.1819, 0.1539, 0.9091], ["Ga", 0.1427, 0.6308, 0.6422], ["O", 0.8469, 0.9499, 0.7221], ["Ga", 0.6738, 0.1675, 0.6442], ["O", 0.9982, 0.6344, 0.6628], ["O", 0.0244, 0.9111, 0.6766], ["Ga", 0.1149, 0.6002, 0.8005], ["O", 0.6627, 0.4886, 0.8121], ["Ga", 0.7828, 0.1303, 0.8916], ["O", 0.2377, 0.1925, 0.8478], ["Ga", 0.7816, 0.073, 0.808], ["O", 0.3055, 0.6424, 0.6241], ["Ga", 0.9616, 0.3235, 0.8364], ["O", 0.7931, 0.6143, 0.6251], ["Ga", 0.5698, 0.5956, 0.7025], ["O", 0.8334, 0.488, 0.7669], ["Ga", 0.5059, 0.5097, 0.8013], ["O", 0.9586, 0.9873, 0.8641], ["Ga", 0.8447, 0.6054, 0.7979], ["O", 0.9774, 0.0497, 0.6244], ["O", 0.5353, 0.7034, 0.7288], ["O", 0.0397, 0.021, 0.9618], ["O", 0.4088, 0.5532, 0.6802], ["O", 0.7309, 0.8555, 0.6231], ["B", 0.6759, 0.6065, 0.7548], ["O", 0.9606, 0.4904, 0.8256], ["Ga", 0.2263, 0.5892, 0.8689], ["Ga", 0.7347, 0.2555, 0.7002], ["O", 0.3197, 0.6797, 0.961], ["O", 0.1898, 0.8098, 0.6234], ["O", 0.2786, 0.8931, 0.6767], ["Ga", 0.4324, 0.9743, 0.701], ["Ga", 0.9931, 0.0002, 0.8997], ["O", 0.7638, 0.7017, 0.775], ["Ga", 0.667, 0.3627, 0.8977], ["O", 0.6419, 0.3202, 0.9634], ["O", 0.272, 0.1069, 0.6272], ["Ga", 0.1941, 0.1926, 0.9466], ["O", 0.6978, 0.2255, 0.9116], ["Ga", 0.3235, 0.8416, 0.9477], ["O", 0.4202, 0.728, 0.8655], ["Ga", 0.7442, 0.2934, 0.7638], ["Ga", 0.1636, 0.8991, 0.7825], ["Ga", 0.2017, 0.8429, 0.8894], ["O", 0.3393, 0.7315, 0.7148], ["O", 0.8175, 0.3272, 0.6669], ["O", 0.1804, 0.3464, 0.9595], ["Ga", 0.3069, 0.1733, 0.8819], ["O", 0.1107, 0.4953, 0.7715], ["Ga", 0.2114, 0.4171, 0.7657], ["Ga", 0.5319, 0.1078, 0.8025], ["O", 0.0775, 0.8719, 0.9096], ["B", 0.2887, 0.0795, 0.7365], ["O", 0.1006, 0.6664, 0.8727], ["O", 0.5201, 0.689, 0.8017], ["O", 0.8221, 0.0087, 0.6642], ["B", 0.6282, 0.4296, 0.9513], ["O", 0.5737, 0.968, 0.8197], ["O", 0.8488, 0.6987, 0.9617], ["O", 0.5041, 0.5515, 0.626], ["Ga", 0.8634, 0.903, 0.6873], ["O", 0.4938, 0.2997, 0.8819], ["O", 0.3017, 0.3875, 0.7939], ["Ga", 0.1469, 0.159, 0.6446], ["O", 0.6776, 0.8298, 0.9627], ["O", 0.782, 0.1032, 0.6233], ["O", 0.4809, 0.3994, 0.7079], ["Ga", 0.3145, 0.9724, 0.6412], ["Ga", 0.174, 0.5048, 0.9416], ["O", 0.2295, 0.4158, 0.7273], ["O", 0.7524, 0.462, 0.8664], ["O", 0.707, 0.3801, 0.7204], ["Ga", 0.7807, 0.9793, 0.9377], ["Ga", 0.572, 0.3819, 0.8443], ["O", 0.6454, 0.9601, 0.9091], ["O", 0.0222, 0.4916, 0.9594], ["Ga", 0.6811, 0.6808, 0.6399], ["O", 0.0271, 0.6817, 0.7193], ["O", 0.2802, 0.0003, 0.8674], ["O", 0.7288, 0.2076, 0.7976], ["Ga", 0.2577, 0.3523, 0.833], ["O", 0.7264, 0.6239, 0.7283], ["O", 0.5507, 0.4937, 0.7622], ["O", 0.3363, 0.9763, 0.8008], ["Ga", 0.2606, 0.555, 0.7004], ["Ga", 0.069, 0.7832, 0.6874], ["O", 0.3989, 0.0995, 0.7195], ["O", 0.2951, 0.208, 0.7415], ["Ga", 0.9496, 0.9042, 0.8324], ["Ga", 0.6426, 0.1584, 0.9469], ["O", 0.6895, 0.3257, 0.6245], ["Ga", 0.8487, 0.4822, 0.6434], ["O", 0.7177, 0.9728, 0.7721]]}, "definitions": "The barrier for holes is the channel's valence edge less the insulator's, and that for electrons is the insulator's conduction edge less the channel's. By our own rule, the glass's valence edge passes over one filled level for every 20 anions, which in oxides usually puts it 0.2 to 0.7 eV under the highest, and with nitrogen can put it further. Its conduction edge passes over up to as many empty levels that are spread over fewer than ten atoms.", "run_times": ["r²SCAN and HSE06 on the channel's crystal (4 atoms): 11 s on 16 vCPUs (Intel Xeon).", "melt, quench and vibrations of the glass with PET-MAD, 6 runs (125 atoms): 2,130 to 3,550 s each on 4 vCPUs (AMD EPYC).", "r²SCAN relaxation of the glass in the DFT code, 6 runs (125 atoms): 171 to 814 s each on 16 vCPUs (AMD EPYC, Intel Xeon).", "levels of the glass in the DFT code, once with HSE06 and twice with dielectric-dependent PBE0, 6 runs (125 atoms): 427 to 790 s each on 16 vCPUs (AMD EPYC, Intel Xeon).", "melt and quench of the insulator on the channel with PET-MAD, 10 runs (307 atoms): 1,586 to 2,294 s each on 16 vCPUs (AMD EPYC).", "r²SCAN relaxation of the stack in the DFT code, 10 runs (397 atoms): 339 to 1,345 s each on 16 vCPUs (Intel Xeon)."]}